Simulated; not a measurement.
{"formula": "Ca3Pd8Bi", "space_group": "R3m", "property": "Bader charges", "method": {"name": "r²SCAN, with Bader's analysis of the density", "program": "our DFT code", "known_error": "In our tests on over 100 crystals, our DFT code's and VASP's mean charges of an element differed by 0.01 e in the median, and by about 0.3 e at most, in perchlorates, where our DFT code's match a calculation with all the electrons."}, "notes": ["Sites are numbered by element in the order of the structure's list, and are given only where an element's atoms differ by 0.05 e or more.", "A Bader charge is not an oxidation state: in a salt it's usually smaller, and in an alloy it also counts how the atoms share the space.", "Our own script averages the atoms' charges, and gives any maximum of the density on a bond between two like atoms of a non-metal or metalloid to those atoms.", "Electrons between the atoms, as in an electride, count as an atom's unless the density has a maximum there.", "The values leave out spin–orbit coupling."], "structure": {"cell": {"a": 5.435, "c": 26.517}, "sites": [["Ca", "3a", 0, 0, 0], ["Ca", "3a", 0, 0, 0.1286], ["Ca", "3a", 0, 0, 0.5104], ["Pd", "3a", 0, 0, 0.3145], ["Pd", "3a", 0, 0, 0.815], ["Pd", "9b", 0.1655, 0.8345, 0.3998], ["Pd", "9b", 0.1664, 0.8336, 0.8978], ["Bi", "3a", 0, 0, 0.6386]], "relaxed_in": "r²SCAN", "starting_structure": "a calculated one from the Alexandria database"}, "values": {"mean_charges_e": {"Ca": 1.39, "Pd": -0.54, "Bi": 0.18}, "charges_of_unlike_sites_e": {"Pd1": -0.42, "Pd2": -0.62, "Pd3": -0.58, "Pd4": -0.52}, "mean_basin_volumes_Å3": {"Ca": 13.4, "Pd": 20.1, "Bi": 25.2}}, "ground_state": {"method": "r²SCAN", "program": "our DFT code", "energy_above_hull_meV_per_atom": 31, "magnetic_order": "none"}, "run_times": {"this_property": ["Our DFT code, r²SCAN single point with Bader charges (12 atoms, 500 k-points): 63 s on 4 vCPUs (AMD EPYC)."]}}